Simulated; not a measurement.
{"material": "amorphous SiO₂/largely crystalline HfO₂ with an oxide layer of U, at 10.9×10¹⁴ cations/cm²", "family": "thinner and thicker dipole layers between amorphous silica and largely crystalline hafnia", "design": {"dopant": "U", "codopant": null, "share": 50, "cations": 12}, "added_cations_1e14_per_cm2": {"U": 10.88}, "method": "Learned potentials made this structure. NEP89 quenched the two films, and PET-MAD relaxed them, and then, with every mass set to 25 u, melted the middle of the stack at 5000 K, held it at 3200 K for 4.5 ps, cooled it to 1400 K in 9 ps and then to 100 K, and relaxed it. r²SCAN at 500 eV (PAW, Γ point, dipole correction) then relaxed it for up to 12 steps, towards 0.12 eV/Å. Atoms tagged 0 stayed where the potentials put them, and those tagged 2 moved as one body. The undoped stacks' and crystalline oxides' values were calculated beforehand in the DFT code, with the same PAW files. A threshold shift is the vacuum step of a blank, which is the same stack with a layer of HfO₂, less this stack's. The blank's layer has as many cations as this one. What HSE06 adds to the blank is taken from a blank with eight. No cell was tested for whether bonds still join the silica to the hafnia.", "check_against_measurements": "At this dose the method failed its check. With La, Al and Y, mean shifts from the blank were 0.37 V off, where predicting no shift gives 0.29, though the three came out in the measured order. From the stack with no layer, which wasn't the check's zero, they were 0.20 V off. The measured values were interpolated or scaled from other doses, and the other elements and quantities are unchecked at this one. No measured shift was compared for U.", "limits": "There is no silicon channel, gate metal or fixed charge, and the layer was put at the interface by hand. The potentials have no explicit long-range electrostatics. PET-MAD's energies favour large dipoles more than r²SCAN's do, so it probably exaggerates differences between layers. The slab's free faces can set its gap. The melt's height is fixed by an assumed volume for each oxide, which the added thickness mostly repeats.", "note": "This is one small glass. Its step scatters from glass to glass by 0.6 to 1.2 V, depending on the layer, so only the mean of many is a prediction. A state's shares are as the DFT code divides it among the atoms, and another division would give other shares.", "zero_of_the_shifts": "The blank only adds HfO₂ to HfO₂, which should shift nothing, yet its vacuum step lies 0.41 ± 0.05 V from that of the stack with no layer, for an unknown cause. So the zero of these shifts is unsure by about that much, and those from the blank were mostly more negative than the measured ones. This layer's mean shift is negative from the blank and positive from the stack with no layer, so the calculation doesn't show which way it moves a threshold.", "threshold_shift_of_all_cells_V": {"mean": -0.301, "standard_error": 0.068, "cells": 117, "mean_from_the_stack_with_no_layer": 0.096}, "r2SCAN": {"vacuum_step_hafnia_less_silica_eV": -0.992, "slab_gap_eV": 1.133, "highest_filled_state_shares": {"O": 0.94, "Si": 0.0, "Hf": 0.06, "U": 0.01}, "lowest_empty_state_shares": {"O": 0.09, "Si": 0.0, "Hf": 0.0, "U": 0.91}, "threshold_shift_V": -0.105, "largest_force_left_eV_per_angstrom": 0.476, "dopants": {"U": {"effective_coordination_number": 4.62, "oxygen_bond_angstrom": 2.017, "share_of_its_oxygens_on_Si": 0.21, "share_of_its_oxygens_on_Hf": 0.44}}, "Si_O_Si_bridges": 43, "oxygens_on_one_Si": 10, "O_O_bonds": 0}, "structure_from_the_learned_potentials": {"cell_angstrom": [10.5, 10.5, 33.0], "elements": "O O Si O Si Si Si O O O O Si O O O O O O O Si O Si O Si O Si Si O O Si O Si O O O O O Si O O Si O Si Si O O Si O O O O Si Si O O O Si O Si O O O O O O O O Si O Si Si O O O O O Hf O O Hf Hf Hf O O Hf O O O O O Hf O O Hf Hf Hf Hf O O O O O Hf O Hf O O O Hf O O O O O O O Hf Hf Hf Hf Hf O Hf Hf O O O O O O Hf O O Hf O O O Hf O O Hf O O O U O O O U O O O O O O U U O O O O O O O O O U U O U O O U O U O O O O O O U O O O O U O O U O O", "tags": "101011100100100101101010100100100100001110111010000001001110011101100010112121111111211222211212121111211221211222221111112121111111211112211111111111111111111111111111111111111111111111111111", "positions_angstrom": [[3.5, 1.154, 9.954], [4.858, 1.587, 7.687], [4.898, 6.75, 9.555], [4.294, 5.002, 6.766], [4.224, 0.824, 11.341], [7.662, 1.494, 13.828], [3.534, 4.758, 11.523], [9.667, 4.363, 6.17], [8.791, 8.791, 8.313], [6.23, 8.396, 13.009], [9.619, 6.216, 7.833], [8.195, 3.984, 6.791], [5.639, 1.58, 11.416], [8.882, 0.385, 5.219], [7.023, 5.058, 6.435], [10.062, 3.341, 10.515], [2.601, 3.229, 5.954], [3.023, 5.585, 12.838], [7.33, 3.39, 10.816], [2.325, 1.642, 6.055], [2.314, 3.81, 11.033], [7.65, 1.052, 6.064], [3.917, 5.789, 10.368], [9.894, 7.629, 8.57], [2.229, 7.436, 18.773], [5.708, 5.776, 7.022], [1.197, 8.036, 6.294], [6.325, 9.883, 16.798], [0.794, 8.129, 7.891], [0.125, 5.529, 6.74], [5.761, 7.682, 10.51], [8.999, 10.402, 8.319], [2.305, 1.253, 7.658], [4.912, 3.995, 11.908], [0.942, 1.291, 5.312], [7.701, 0.554, 7.616], [5.988, 5.991, 8.61], [3.509, 1.893, 8.565], [8.382, 1.322, 12.353], [5.088, 5.537, 14.395], [6.189, 3.014, 11.884], [0.524, 9.231, 5.441], [5.955, 8.904, 11.538], [3.713, 6.349, 14.134], [3.176, 1.422, 12.426], [8.339, 3.732, 8.388], [0.758, 3.836, 11.561], [3.242, 3.494, 8.574], [4.696, 9.592, 7.131], [5.389, 7.23, 6.361], [7.774, 2.646, 6.012], [4.857, 0.524, 6.429], [4.173, 8.086, 7.038], [8.624, 5.527, 10.548], [3.883, 7.493, 8.532], [3.593, 0.827, 5.446], [8.61, 3.982, 10.012], [2.596, 6.016, 15.282], [9.762, 6.421, 11.31], [1.544, 5.079, 7.4], [6.196, 0.616, 5.531], [4.606, 4.64, 17.027], [6.51, 7.762, 15.526], [10.166, 7.495, 10.154], [0.556, 6.672, 5.673], [9.15, 0.489, 9.832], [0.472, 5.429, 11.711], [10.387, 0.167, 5.799], [2.803, 8.039, 6.178], [2.924, 4.26, 7.169], [8.554, 0.104, 11.294], [10.269, 0.291, 7.409], [4.884, 2.707, 24.509], [8.297, 0.918, 24.92], [5.961, 4.47, 25.958], [6.928, 2.632, 19.214], [1.686, 6.216, 26.934], [4.898, 6.22, 24.488], [0.849, 3.126, 13.014], [1.486, 6.336, 23.19], [9.097, 4.957, 16.714], [8.958, 3.121, 19.495], [0.726, 4.985, 17.285], [8.409, 8.028, 25.013], [9.371, 0.968, 26.712], [10.043, 6.823, 19.404], [1.456, 9.535, 21.465], [5.959, 0.97, 25.965], [8.157, 2.718, 27.059], [3.016, 7.968, 26.896], [6.849, 6.222, 25.339], [4.567, 2.691, 20.661], [2.449, 6.189, 25.039], [1.686, 9.714, 26.938], [3.956, 7.97, 25.044], [6.85, 2.719, 25.34], [1.44, 2.709, 23.19], [8.155, 6.212, 27.055], [7.582, 6.186, 23.468], [8.399, 4.421, 25.005], [4.815, 9.744, 24.604], [0.306, 7.876, 23.607], [9.373, 4.468, 26.699], [5.844, 5.436, 20.05], [6.568, 2.622, 21.301], [3.012, 0.966, 26.885], [10.435, 2.71, 25.996], [8.063, 4.286, 21.052], [6.85, 9.72, 25.343], [7.574, 2.893, 23.29], [3.013, 4.456, 22.857], [8.155, 9.714, 27.065], [10.434, 6.215, 25.999], [10.433, 9.714, 26.007], [5.959, 7.97, 25.966], [0.646, 4.463, 27.772], [3.974, 4.47, 25.037], [3.89, 0.977, 24.991], [6.216, 9.584, 21.448], [8.952, 4.579, 22.997], [8.144, 6.27, 20.194], [2.743, 10.134, 19.158], [9.371, 7.968, 26.708], [8.694, 7.947, 22.954], [3.014, 4.47, 26.884], [8.489, 0.376, 17.822], [8.842, 9.369, 15.476], [2.334, 9.599, 25.081], [0.257, 4.025, 19.9], [1.853, 9.688, 13.166], [6.572, 0.988, 18.073], [9.495, 6.275, 21.861], [0.646, 0.968, 27.781], [8.902, 1.243, 22.854], [9.538, 9.825, 22.629], [5.668, 4.309, 22.328], [4.147, 0.149, 14.559], [1.685, 2.715, 26.932], [0.645, 7.962, 27.779], [5.918, 2.139, 16.447], [1.067, 9.846, 23.456], [0.459, 4.7, 23.653], [9.176, 2.936, 17.432], [2.384, 2.896, 25.048], [8.096, 8.549, 17.035], [6.671, 0.855, 22.229], [8.579, 1.678, 20.843], [8.62, 1.77, 15.104], [10.034, 1.222, 16.635], [0.768, 2.501, 15.653], [6.745, 0.231, 14.108], [1.953, 0.272, 16.068], [0.835, 8.192, 15.174], [1.832, 2.079, 21.094], [7.373, 4.619, 15.822], [5.441, 9.177, 14.869], [4.333, 4.918, 21.102], [4.565, 9.766, 11.467], [10.049, 2.887, 22.428], [9.677, 9.694, 12.066], [3.711, 1.921, 17.996], [0.232, 9.299, 17.607], [3.774, 8.775, 16.749], [9.495, 7.192, 12.705], [6.703, 2.857, 13.467], [8.424, 4.998, 18.61], [1.46, 4.322, 14.912], [3.005, 8.545, 20.918], [4.271, 9.934, 21.634], [2.756, 1.897, 19.497], [7.217, 9.771, 10.994], [10.214, 5.013, 14.841], [2.181, 0.893, 14.124], [7.581, 8.007, 21.141], [10.396, 8.865, 13.723], [0.275, 1.127, 23.864], [0.136, 0.389, 14.36], [0.685, 1.474, 18.238], [9.166, 6.934, 16.57], [7.464, 7.653, 18.555], [2.992, 7.907, 23.12], [2.053, 9.034, 17.31], [3.104, 3.257, 14.845], [6.986, 9.119, 23.356], [2.675, 0.983, 23.35], [1.948, 6.428, 21.182], [1.143, 5.687, 19.229], [3.86, 7.922, 14.073], [6.114, 10.417, 19.627], [5.49, 3.883, 15.609], [2.894, 4.437, 19.558], [4.547, 7.497, 20.716]]}, "structure_after_r2SCAN": {"cell_angstrom": [10.5, 10.5, 33.0], "elements": "O O Si O Si Si Si O O O O Si O O O O O O O Si O Si O Si O Si Si O O Si O Si O O O O O Si O O Si O Si Si O O Si O O O O Si Si O O O Si O Si O O O O O O O O Si O Si Si O O O O O Hf O O Hf Hf Hf O O Hf O O O O O Hf O O Hf Hf Hf Hf O O O O O Hf O Hf O O O Hf O O O O O O O Hf Hf Hf Hf Hf O Hf Hf O O O O O O Hf O O Hf O O O Hf O O Hf O O O U O O O U O O O O O O U U O O O O O O O O O U U O U O O U O U O O O O O O U O O O O U O O U O O", "tags": "101011100100100101101010100100100100001110111010000001001110011101100010112121111111211222211212121111211221211222221111112121111111211112211111111111111111111111111111111111111111111111111111", "positions_angstrom": [[3.443, 1.116, 9.941], [4.858, 1.587, 7.687], [4.839, 6.667, 9.534], [4.294, 5.002, 6.766], [4.129, 0.738, 11.338], [7.405, 1.372, 13.815], [3.431, 4.669, 11.387], [9.667, 4.363, 6.17], [8.791, 8.791, 8.313], [6.143, 8.282, 13.035], [9.619, 6.216, 7.833], [8.195, 3.984, 6.791], [5.555, 1.485, 11.37], [8.882, 0.385, 5.219], [7.023, 5.058, 6.435], [9.957, 3.278, 10.528], [2.601, 3.229, 5.954], [2.967, 5.621, 12.602], [7.242, 3.317, 10.793], [2.325, 1.642, 6.055], [2.177, 3.71, 11.008], [7.65, 1.052, 6.064], [3.825, 5.61, 10.163], [9.894, 7.629, 8.57], [1.833, 7.03, 18.678], [5.708, 5.776, 7.022], [1.197, 8.036, 6.294], [5.98, 9.647, 16.711], [0.794, 8.129, 7.891], [0.125, 5.529, 6.74], [5.624, 7.524, 10.615], [8.999, 10.402, 8.319], [2.305, 1.253, 7.658], [4.79, 3.898, 11.828], [0.942, 1.291, 5.312], [7.701, 0.554, 7.616], [5.988, 5.991, 8.61], [3.509, 1.893, 8.565], [8.213, 1.156, 12.396], [4.712, 5.292, 14.491], [6.073, 2.932, 11.827], [0.524, 9.231, 5.441], [5.853, 8.8, 11.55], [3.427, 6.17, 14.054], [3.094, 1.273, 12.463], [8.339, 3.732, 8.388], [0.642, 3.772, 11.569], [3.242, 3.494, 8.574], [4.696, 9.592, 7.131], [5.389, 7.23, 6.361], [7.774, 2.646, 6.012], [4.857, 0.524, 6.429], [4.173, 8.086, 7.038], [8.53, 5.476, 10.537], [3.883, 7.493, 8.532], [3.593, 0.827, 5.446], [8.527, 3.931, 10.01], [2.156, 5.805, 15.032], [9.673, 6.354, 11.281], [1.544, 5.079, 7.4], [6.196, 0.616, 5.531], [3.945, 4.137, 16.906], [6.286, 7.515, 15.568], [10.134, 7.431, 10.157], [0.556, 6.672, 5.673], [9.051, 0.481, 9.841], [0.362, 5.366, 11.742], [10.387, 0.167, 5.799], [2.803, 8.039, 6.178], [2.924, 4.26, 7.169], [8.435, 0.016, 11.265], [10.269, 0.291, 7.409], [4.173, 2.469, 24.458], [7.57, 0.659, 24.857], [5.229, 4.228, 25.905], [6.335, 2.385, 19.21], [0.955, 5.974, 26.882], [4.172, 5.988, 24.391], [0.676, 3.049, 13.022], [0.674, 6.114, 23.132], [8.598, 4.65, 16.679], [8.347, 2.95, 19.524], [0.348, 4.665, 17.104], [7.64, 7.802, 24.983], [8.64, 0.725, 26.66], [9.68, 6.622, 19.396], [0.752, 9.262, 21.34], [5.228, 0.727, 25.912], [7.426, 2.475, 27.006], [2.284, 7.726, 26.843], [6.117, 5.98, 25.287], [3.94, 2.421, 20.791], [1.724, 5.988, 24.951], [0.955, 9.471, 26.885], [3.233, 7.741, 25.021], [6.118, 2.476, 25.287], [0.781, 2.399, 23.141], [7.424, 5.97, 27.002], [6.953, 5.944, 23.428], [7.653, 4.162, 24.958], [4.11, 9.491, 24.502], [-0.395, 7.668, 23.706], [8.642, 4.226, 26.647], [4.877, 5.119, 19.998], [5.968, 2.404, 21.327], [2.28, 0.723, 26.833], [9.703, 2.468, 25.943], [7.464, 4.171, 21.03], [6.118, 9.477, 25.29], [6.933, 2.618, 23.239], [2.367, 4.186, 22.841], [7.423, 9.471, 27.013], [9.702, 5.973, 25.946], [9.702, 9.471, 25.955], [5.227, 7.727, 25.914], [-0.085, 4.221, 27.72], [3.26, 4.228, 25.013], [3.187, 0.726, 24.967], [5.538, 9.255, 21.347], [8.306, 4.331, 22.997], [7.85, 6.128, 20.156], [2.044, 9.662, 19.06], [8.64, 7.726, 26.655], [8.028, 7.73, 22.967], [2.282, 4.227, 26.832], [8.064, 0.179, 17.78], [8.524, 9.128, 15.416], [1.656, 9.383, 25.054], [-0.357, 3.892, 19.927], [1.662, 9.59, 13.23], [6.038, 0.712, 18.113], [9.061, 6.076, 21.938], [-0.086, 0.726, 27.729], [8.263, 0.964, 22.83], [8.905, 9.567, 22.566], [5.074, 4.074, 22.353], [3.815, 0.002, 14.686], [0.954, 2.472, 26.88], [-0.087, 7.72, 27.727], [5.55, 1.877, 16.428], [0.424, 9.563, 23.397], [-0.195, 4.436, 23.66], [8.814, 2.722, 17.524], [1.694, 2.619, 24.994], [7.82, 8.289, 17.016], [5.91, 0.594, 22.107], [7.931, 1.485, 20.854], [8.315, 1.59, 15.132], [9.654, 0.954, 16.698], [0.42, 2.275, 15.678], [6.378, 0.172, 14.062], [1.618, 0.032, 16.123], [0.554, 7.939, 15.106], [1.26, 1.736, 21.02], [6.879, 4.303, 15.858], [5.262, 8.986, 14.835], [3.633, 4.726, 21.264], [4.476, 9.676, 11.494], [9.412, 2.632, 22.407], [9.59, 9.593, 11.955], [3.834, 1.051, 18.461], [-0.218, 9.015, 17.493], [3.364, 8.47, 16.729], [9.327, 7.113, 12.678], [6.527, 2.76, 13.424], [7.891, 4.805, 18.583], [1.004, 4.082, 15.045], [2.36, 8.328, 20.902], [3.513, 10.061, 21.067], [2.531, 1.227, 19.763], [7.119, 9.638, 10.979], [9.677, 4.612, 14.815], [2.017, 0.789, 14.167], [7.018, 7.71, 21.114], [10.138, 8.78, 13.69], [-0.378, 0.851, 23.841], [-0.166, 0.195, 14.341], [0.326, 1.175, 18.194], [8.835, 6.641, 16.584], [7.12, 7.404, 18.511], [2.194, 7.865, 23.038], [1.605, 8.657, 17.142], [2.73, 2.858, 14.811], [6.311, 8.896, 23.268], [2.02, 0.691, 23.266], [1.469, 6.163, 21.171], [0.721, 5.363, 19.174], [3.692, 7.743, 14.102], [5.857, 9.928, 19.54], [5.012, 3.526, 15.532], [2.296, 4.147, 19.582], [4.117, 7.55, 21.021]]}, "run_times": ["melt and quench of 2 cells with the learned potential PET-MAD, 64 runs (192 atoms): 3,184 to 7,906 s each on 4 vCPUs (AMD EPYC, Intel Xeon).", "r²SCAN relaxation, 128 runs (192 atoms): 1,016 to 10,690 s each on 16 vCPUs (AMD EPYC, Intel Xeon).", "HSE06 single point, 4 runs (192 atoms): 844 to 1,442 s each on 16 vCPUs (AMD EPYC)."]}